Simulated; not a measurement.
{"formula": "Hf2ZrMn", "space_group": "P4/mmm", "property": "electric field gradients and quadrupole couplings", "method": {"name": "r²SCAN", "program": "dft", "known_error": "In our tests on 74 crystals, none a known magnet or with a U, 83 quadrupole couplings lay typically 10% from the measured ones, but small ones can be far off, and in four salts with nearly degenerate d orbitals Fe's Mössbauer splittings were mostly 1.6 to 3 times too large."}, "notes": ["The gradients are for atoms at rest. Vzz is the tensor's principal value of largest size. A coupling is the size of eQVzz/h, for the isotope's tabulated quadrupole moment Q (Stone, IAEA, INDC(NDS)-0833, 2021).", "Spin–orbit coupling is left out, which can move the gradients at and beside Hf. In our tests it moved some heavy elements' by next to nothing, and Bi's in Bi₂Se₃ by over half.", "The gradients are those of the magnetic state, whose order, uneven filling of the orbitals or slight distortion can give a site a gradient or an asymmetry that the structure's symmetry forbids. Where it makes a site's atoms differ, the largest is given. An NQR line leaves out the hyperfine field of that order, which would split it.", "The remaining notes are on the crystal's structure and ground state.", "r²SCAN can give a metal moments that are too large, or that the real one lacks, and can choose the wrong order."], "caution": "Some of these results are doubtful; see the notes after them.", "structure": {"cell": {"a": 3.154, "c": 8.271}, "sites": [["Hf", "2g", 0, 0, 0.2745], ["Zr", "1c", 0.5, 0.5, 0], ["Mn", "1d", 0.5, 0.5, 0.5]], "relaxed_in": "r²SCAN", "starting_structure": "a calculated one from the Alexandria database"}, "values": {"sites": {"Hf": {"Vzz_1e21_V_per_m2": 1.1, "asymmetry": 0.0, "isotope": "177Hf", "quadrupole_coupling_size_MHz": 89.9, "highest_NQR_line_MHz": 19.3}, "Zr": {"Vzz_1e21_V_per_m2": -2.84, "asymmetry": 0.0, "isotope": "91Zr", "quadrupole_coupling_size_MHz": 12.1, "highest_NQR_line_MHz": 3.62}, "Mn": {"Vzz_1e21_V_per_m2": -0.99, "asymmetry": 0.0, "Vzz_axis": "along c", "isotope": "55Mn", "quadrupole_coupling_size_MHz": 7.94, "highest_NQR_line_MHz": 2.38}}}, "ground_state": {"method": "r²SCAN", "program": "dft", "energy_above_hull_meV_per_atom": 102, "magnetic_order": "antiferromagnetic"}, "notes_on_the_results": {"notes": ["By Löwdin's projections, Mn's d orbitals hold 5.60 electrons, and dxy + dx²−y² − (dxz + dyz)/2 − dz² is −0.03, with z along the axis of Vzz. These counts move charge from anions to cations, so they compare only between sites with like neighbours, and to about 0.03 electron. A positive imbalance makes Vzz more positive, but uneven p orbitals, which aren't counted, often outweigh it.", "At Hf and Zr, a coarser mesh of k-points may change the gradient by up to a quarter, or by 0.04 × 10²¹ V/m² where it is small."]}, "run_times": {"this_property": ["r²SCAN single point with electric field gradients, 2 runs (8 atoms, spin-polarised): 44 s (1,176 k-points) and 62 s (2,400 k-points) on 16 vCPUs.", "r²SCAN single point (8 atoms, 512 k-points, spin-polarised): 2.4 min on 4 vCPUs (Intel Xeon).", "Together these used 38 vCPU-minutes."]}}